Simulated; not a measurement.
{"series": "on hydroxylated monoclinic HfO₂(-111), with 2.3 terminal OH and 2.3 bridging OH per nm²: a precursor of Si binds at O–H and loses Cl as HCl", "what_changes": "the rest of the precursor", "about": "These values are gathered from the members' own records, and the series may have further members that aren't given here. A pair of members is compared in the methods that have both. The methods disagree on it if two put it in opposite orders, each by more than any stated margin, and it's otherwise too close to tell if one is within that margin. Signs are counted likewise. A percentage is null where the mean size is within the margin. Agreement between methods doesn't show that they're right.", "quantities": [{"quantity": "the barrier from the lowest earlier minimum on the surface to the saddle, in eV", "methods_and_checks": ["Plane-wave PAW DFT on slabs in the DFT code, with no zero-point terms. A learned potential proposed the structures, r²SCAN+rVV10 converged them, and any other method is a single point on those. This sort of step missed our check against measurements. Against 4 measured apparent activation energies, of silanes with silica's OH and of water with Al–CH₃, with zero-point terms added, r²SCAN+rVV10 was off by 0.27 eV on average (31% of their mean size), and too low in 2. On the same structures the error was 0.26 eV (30%) in HSE06-D3(BJ), 0.28 eV (33%) in rev-vdW-DF2, 0.48 eV (56%) in RPBE. Of 5 differences over 0.3 eV between those cases, r²SCAN+rVV10 had the right sign in 3, and was off by 0.45 eV (55%) on average. One reference was measured in supercritical CO₂, and one is our slope through two measured rates. No barrier of a metal precursor, or on a nitride, was checked. As a rough test of energies, one molecule's ligand exchanges in r²SCAN+rVV10 released this share of a whole cycle's measured heat, which includes the film's condensation: 72% for Al₂O₃. RPBE has no dispersion term, so can put a state that dispersion binds, as it does a large adsorbed molecule, far too high. The methods' agreement is therefore also counted without it."], "members": [{"member": "Si(nPr)Cl₃", "note": "Its own record says why its value may be off, so it's left out here."}, {"member": "SiCl₄", "note": "The path rises with no saddle."}, {"member": "SiMe₃Cl", "note": "Its own record lists a doubt. Its barrier is out of a deeper well, in which a ligand has passed to the surface. Its saddle is very loose, or another motion's.", "r²SCAN+rVV10": 1.11, "HSE06-D3(BJ)": 1.08, "rev-vdW-DF2": 1.01, "RPBE": 0.98, "ωB97M-V": 1.19}, {"member": "Si₂Cl₆", "note": "Its own record lists a doubt. Its barrier is out of a deeper well, in which a ligand has passed to the surface. Its saddle is very loose, or another motion's.", "r²SCAN+rVV10": 0.87, "HSE06-D3(BJ)": 0.88, "rev-vdW-DF2": 0.75, "RPBE": 0.76, "ωB97M-V": 0.85}], "agreement": {"margin": 0.03, "all methods but RPBE": {"on_each_member's_sign": {"agree": 2, "disagree": 0}, "on_each_pair's_order": {"agree": 1, "disagree": 0}}, "all methods": {"on_each_member's_sign": {"agree": 2, "disagree": 0}, "on_each_pair's_order": {"agree": 1, "disagree": 0}}, "HSE06-D3(BJ) against r²SCAN+rVV10": {"on_each_member's_sign": {"agree": 2, "disagree": 0}, "on_each_pair's_order": {"agree": 1, "disagree": 0}, "mean_difference": -0.01, "mean_absolute_difference_as_percent_of_the_mean_size": 2.0, "mean_absolute_difference_in_changes_between_members_as_percent_of_their_mean_size": 16.7}, "rev-vdW-DF2 against r²SCAN+rVV10": {"on_each_member's_sign": {"agree": 2, "disagree": 0}, "on_each_pair's_order": {"agree": 1, "disagree": 0}, "mean_difference": -0.11, "mean_absolute_difference_as_percent_of_the_mean_size": 11.1, "mean_absolute_difference_in_changes_between_members_as_percent_of_their_mean_size": 8.3}, "ωB97M-V against r²SCAN+rVV10": {"on_each_member's_sign": {"agree": 2, "disagree": 0}, "on_each_pair's_order": {"agree": 1, "disagree": 0}, "mean_difference": 0.03, "mean_absolute_difference_as_percent_of_the_mean_size": 5.1, "mean_absolute_difference_in_changes_between_members_as_percent_of_their_mean_size": 41.7}, "RPBE against r²SCAN+rVV10": {"on_each_member's_sign": {"agree": 2, "disagree": 0}, "on_each_pair's_order": {"agree": 1, "disagree": 0}, "mean_difference": -0.12, "mean_absolute_difference_as_percent_of_the_mean_size": 12.1, "mean_absolute_difference_in_changes_between_members_as_percent_of_their_mean_size": 8.3}}}, {"quantity": "the largest rise on the whole way from the reactants to the products, any desorption included, in eV", "methods_and_checks": ["Plane-wave PAW DFT on slabs in the DFT code, with no zero-point terms. A learned potential proposed the structures, r²SCAN+rVV10 converged them, and any other method is a single point on those. This sort of step missed our check against measurements. Against 4 measured apparent activation energies, of silanes with silica's OH and of water with Al–CH₃, with zero-point terms added, r²SCAN+rVV10 was off by 0.27 eV on average (31% of their mean size), and too low in 2. On the same structures the error was 0.26 eV (30%) in HSE06-D3(BJ), 0.28 eV (33%) in rev-vdW-DF2, 0.48 eV (56%) in RPBE. Of 5 differences over 0.3 eV between those cases, r²SCAN+rVV10 had the right sign in 3, and was off by 0.45 eV (55%) on average. One reference was measured in supercritical CO₂, and one is our slope through two measured rates. No barrier of a metal precursor, or on a nitride, was checked. As a rough test of energies, one molecule's ligand exchanges in r²SCAN+rVV10 released this share of a whole cycle's measured heat, which includes the film's condensation: 72% for Al₂O₃. RPBE has no dispersion term, so can put a state that dispersion binds, as it does a large adsorbed molecule, far too high. The methods' agreement is therefore also counted without it."], "members": [{"member": "Si(nPr)Cl₃", "note": "Its own record lists a doubt.", "r²SCAN+rVV10": 0.89, "HSE06-D3(BJ)": 0.89, "rev-vdW-DF2": 0.75, "RPBE": 1.3, "ωB97M-V": 0.82}, {"member": "SiCl₄", "note": "No saddle was found. Its own record lists a doubt. Its path starts with one bond already parted, for which no saddle was located.", "r²SCAN+rVV10": 1.51, "HSE06-D3(BJ)": 1.52, "rev-vdW-DF2": 1.28, "RPBE": 0.81, "ωB97M-V": 1.48}, {"member": "SiMe₃Cl", "note": "Its own record lists a doubt. Its barrier is out of a deeper well, in which a ligand has passed to the surface.", "r²SCAN+rVV10": 1.25, "HSE06-D3(BJ)": 1.27, "rev-vdW-DF2": 1.08, "RPBE": 1.28, "ωB97M-V": 1.26}, {"member": "Si₂Cl₆", "note": "Its own record lists a doubt. Its barrier is out of a deeper well, in which a ligand has passed to the surface. ", "r²SCAN+rVV10": 1.38, "HSE06-D3(BJ)": 1.39, "rev-vdW-DF2": 1.17, "RPBE": 0.76, "ωB97M-V": 1.35}], "agreement": {"margin": 0.03, "all methods but RPBE": {"on_each_member's_sign": {"agree": 4, "disagree": 0}, "on_each_pair's_order": {"agree": 6, "disagree": 0}}, "all methods": {"on_each_member's_sign": {"agree": 4, "disagree": 0}, "on_each_pair's_order": {"agree": 1, "disagree": 4, "too_close_to_tell": 1}}, "HSE06-D3(BJ) against r²SCAN+rVV10": {"on_each_member's_sign": {"agree": 4, "disagree": 0}, "on_each_pair's_order": {"agree": 6, "disagree": 0}, "mean_difference": 0.01, "mean_absolute_difference_as_percent_of_the_mean_size": 0.8, "mean_absolute_difference_in_changes_between_members_as_percent_of_their_mean_size": 3.0}, "rev-vdW-DF2 against r²SCAN+rVV10": {"on_each_member's_sign": {"agree": 4, "disagree": 0}, "on_each_pair's_order": {"agree": 6, "disagree": 0}, "mean_difference": -0.187, "mean_absolute_difference_as_percent_of_the_mean_size": 14.9, "mean_absolute_difference_in_changes_between_members_as_percent_of_their_mean_size": 15.6}, "ωB97M-V against r²SCAN+rVV10": {"on_each_member's_sign": {"agree": 4, "disagree": 0}, "on_each_pair's_order": {"agree": 6, "disagree": 0}, "mean_difference": -0.03, "mean_absolute_difference_as_percent_of_the_mean_size": 2.8, "mean_absolute_difference_in_changes_between_members_as_percent_of_their_mean_size": 12.1}, "RPBE against r²SCAN+rVV10": {"on_each_member's_sign": {"agree": 4, "disagree": 0}, "on_each_pair's_order": {"agree": 1, "disagree": 4, "too_close_to_tell": 1}, "mean_difference": -0.22, "mean_absolute_difference_as_percent_of_the_mean_size": 35.0, "mean_absolute_difference_in_changes_between_members_as_percent_of_their_mean_size": 200.0}}}, {"quantity": "the adsorption energy, in eV", "methods_and_checks": ["Plane-wave PAW DFT on slabs in the DFT code, with no zero-point terms. A learned potential proposed the structures, r²SCAN+rVV10 converged them, and any other method is a single point on those. This sort of step missed our check against measurements. Against 4 measured apparent activation energies, of silanes with silica's OH and of water with Al–CH₃, with zero-point terms added, r²SCAN+rVV10 was off by 0.27 eV on average (31% of their mean size), and too low in 2. On the same structures the error was 0.26 eV (30%) in HSE06-D3(BJ), 0.28 eV (33%) in rev-vdW-DF2, 0.48 eV (56%) in RPBE. Of 5 differences over 0.3 eV between those cases, r²SCAN+rVV10 had the right sign in 3, and was off by 0.45 eV (55%) on average. One reference was measured in supercritical CO₂, and one is our slope through two measured rates. No barrier of a metal precursor, or on a nitride, was checked. As a rough test of energies, one molecule's ligand exchanges in r²SCAN+rVV10 released this share of a whole cycle's measured heat, which includes the film's condensation: 72% for Al₂O₃. RPBE has no dispersion term, so can put a state that dispersion binds, as it does a large adsorbed molecule, far too high. The methods' agreement is therefore also counted without it."], "members": [{"member": "Si(nPr)Cl₃", "note": "Its own record lists a doubt.", "r²SCAN+rVV10": -1.41, "HSE06-D3(BJ)": -1.59, "rev-vdW-DF2": -1.13, "RPBE": 0.26, "ωB97M-V": -1.51}, {"member": "SiMe₃Cl", "note": "Its own record lists a doubt. Its barrier is out of a deeper well, in which a ligand has passed to the surface.", "r²SCAN+rVV10": -0.85, "HSE06-D3(BJ)": -0.95, "rev-vdW-DF2": -0.68, "RPBE": 0.31, "ωB97M-V": -0.9}, {"member": "Si₂Cl₆", "note": "Its own record lists a doubt. Its barrier is out of a deeper well, in which a ligand has passed to the surface. ", "r²SCAN+rVV10": -1.65, "HSE06-D3(BJ)": -1.98, "rev-vdW-DF2": -1.25, "RPBE": 0.55, "ωB97M-V": -1.72}], "agreement": {"margin": 0.03, "all methods but RPBE": {"on_each_member's_sign": {"agree": 3, "disagree": 0}, "on_each_pair's_order": {"agree": 3, "disagree": 0}}, "all methods": {"on_each_member's_sign": {"agree": 0, "disagree": 3}, "on_each_pair's_order": {"agree": 1, "disagree": 2}}, "HSE06-D3(BJ) against r²SCAN+rVV10": {"on_each_member's_sign": {"agree": 3, "disagree": 0}, "on_each_pair's_order": {"agree": 3, "disagree": 0}, "mean_difference": -0.203, "mean_absolute_difference_as_percent_of_the_mean_size": 15.6, "mean_absolute_difference_in_changes_between_members_as_percent_of_their_mean_size": 28.8}, "rev-vdW-DF2 against r²SCAN+rVV10": {"on_each_member's_sign": {"agree": 3, "disagree": 0}, "on_each_pair's_order": {"agree": 3, "disagree": 0}, "mean_difference": 0.283, "mean_absolute_difference_as_percent_of_the_mean_size": 21.7, "mean_absolute_difference_in_changes_between_members_as_percent_of_their_mean_size": 28.7}, "ωB97M-V against r²SCAN+rVV10": {"on_each_member's_sign": {"agree": 3, "disagree": 0}, "on_each_pair's_order": {"agree": 3, "disagree": 0}, "mean_difference": -0.0733, "mean_absolute_difference_as_percent_of_the_mean_size": 5.6, "mean_absolute_difference_in_changes_between_members_as_percent_of_their_mean_size": 6.3}, "RPBE against r²SCAN+rVV10": {"on_each_member's_sign": {"agree": 0, "disagree": 3}, "on_each_pair's_order": {"agree": 1, "disagree": 2}, "mean_difference": 1.68, "mean_absolute_difference_as_percent_of_the_mean_size": 128.6, "mean_absolute_difference_in_changes_between_members_as_percent_of_their_mean_size": 130.0}}}, {"quantity": "the reaction energy, in eV", "methods_and_checks": ["Plane-wave PAW DFT on slabs in the DFT code, with no zero-point terms. A learned potential proposed the structures, r²SCAN+rVV10 converged them, and any other method is a single point on those. This sort of step missed our check against measurements. Against 4 measured apparent activation energies, of silanes with silica's OH and of water with Al–CH₃, with zero-point terms added, r²SCAN+rVV10 was off by 0.27 eV on average (31% of their mean size), and too low in 2. On the same structures the error was 0.26 eV (30%) in HSE06-D3(BJ), 0.28 eV (33%) in rev-vdW-DF2, 0.48 eV (56%) in RPBE. Of 5 differences over 0.3 eV between those cases, r²SCAN+rVV10 had the right sign in 3, and was off by 0.45 eV (55%) on average. One reference was measured in supercritical CO₂, and one is our slope through two measured rates. No barrier of a metal precursor, or on a nitride, was checked. As a rough test of energies, one molecule's ligand exchanges in r²SCAN+rVV10 released this share of a whole cycle's measured heat, which includes the film's condensation: 72% for Al₂O₃. RPBE has no dispersion term, so can put a state that dispersion binds, as it does a large adsorbed molecule, far too high. The methods' agreement is therefore also counted without it."], "members": [{"member": "Si(nPr)Cl₃", "note": "Its own record lists a doubt. In RPBE another of its products lies lower.", "r²SCAN+rVV10": -1.18, "HSE06-D3(BJ)": -1.37, "rev-vdW-DF2": -0.9, "RPBE": 0.28, "ωB97M-V": -1.23}, {"member": "SiCl₄", "note": "Its own record lists a doubt.", "r²SCAN+rVV10": -1.31, "HSE06-D3(BJ)": -1.54, "rev-vdW-DF2": -1.05, "RPBE": 0.02, "ωB97M-V": -1.38}, {"member": "SiMe₃Cl", "note": "Its own record lists a doubt. Its barrier is out of a deeper well, in which a ligand has passed to the surface.", "r²SCAN+rVV10": -0.36, "HSE06-D3(BJ)": -0.5, "rev-vdW-DF2": -0.26, "RPBE": 0.39, "ωB97M-V": -0.45}, {"member": "Si₂Cl₆", "note": "Its value was withheld."}], "agreement": {"margin": 0.03, "all methods but RPBE": {"on_each_member's_sign": {"agree": 3, "disagree": 0}, "on_each_pair's_order": {"agree": 3, "disagree": 0}}, "all methods": {"on_each_member's_sign": {"agree": 0, "disagree": 2, "too_close_to_tell": 1}, "on_each_pair's_order": {"agree": 3, "disagree": 0}}, "HSE06-D3(BJ) against r²SCAN+rVV10": {"on_each_member's_sign": {"agree": 3, "disagree": 0}, "on_each_pair's_order": {"agree": 3, "disagree": 0}, "mean_difference": -0.187, "mean_absolute_difference_as_percent_of_the_mean_size": 19.6, "mean_absolute_difference_in_changes_between_members_as_percent_of_their_mean_size": 9.5}, "rev-vdW-DF2 against r²SCAN+rVV10": {"on_each_member's_sign": {"agree": 3, "disagree": 0}, "on_each_pair's_order": {"agree": 3, "disagree": 0}, "mean_difference": 0.213, "mean_absolute_difference_as_percent_of_the_mean_size": 22.5, "mean_absolute_difference_in_changes_between_members_as_percent_of_their_mean_size": 18.9}, "ωB97M-V against r²SCAN+rVV10": {"on_each_member's_sign": {"agree": 3, "disagree": 0}, "on_each_pair's_order": {"agree": 3, "disagree": 0}, "mean_difference": -0.07, "mean_absolute_difference_as_percent_of_the_mean_size": 7.4, "mean_absolute_difference_in_changes_between_members_as_percent_of_their_mean_size": 4.2}, "RPBE against r²SCAN+rVV10": {"on_each_member's_sign": {"agree": 0, "disagree": 2, "too_close_to_tell": 1}, "on_each_pair's_order": {"agree": 3, "disagree": 0}, "mean_difference": 1.18, "mean_absolute_difference_as_percent_of_the_mean_size": 124.2, "mean_absolute_difference_in_changes_between_members_as_percent_of_their_mean_size": 74.7}}}]}